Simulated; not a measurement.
{"formula": "BaAuZn2Ga", "space_group": "Imm2", "property": "plasma frequency and Fermi velocity", "method": {"name": "r²SCAN", "program": "The DFT code and BoltzTraP2 26.3.1", "known_error": "In our tests on 28 metals, its plasma frequencies missed the measured ones by 13% in the median and were mostly too high, most of all in the magnets Fe and FeSn, at 1.7 and 2.6 times the measured."}, "notes": ["BoltzTraP2 interpolated the bands from 308 irreducible k-points. The sums over the Fermi surface are at 300 K, without spin–orbit coupling. The plasma frequency is Drude's, unscreened. All electrons are taken to have one mean free path λ, which isn't calculated. Correlations that make electrons heavier are left out."], "values": {"plasma_frequency_eV": 4.39, "rms_fermi_velocity_1e5_m_per_s": 6.11, "resistivity_times_mean_free_path_1e-16_ohm_m2": 18.0, "lowest_plasma_frequency_eV": 4.05, "highest_plasma_frequency_eV": 4.57, "resistivity_times_mean_free_path_along_best_axis_1e-16_ohm_m2": 15.6, "resistivity_times_mean_free_path_along_worst_axis_1e-16_ohm_m2": 25.3}, "structure": {"cell": {"a": 4.677, "b": 4.718, "c": 10.167}, "sites": [["Ba", "2a", 0, 0, 0], ["Au", "2b", 0, 0.5, 0.2544], ["Zn", "2a", 0, 0, 0.63], ["Zn", "2b", 0, 0.5, 0.7519], ["Ga", "2a", 0, 0, 0.3692]], "relaxed_in": "r²SCAN", "starting_structure": "a calculated one from the Alexandria database"}, "ground_state": {"method": "r²SCAN", "program": "dft", "energy_above_hull_meV_per_atom": 81, "magnetic_order": "none"}, "notes_on_the_results": {"notes": ["The plasma frequency is 4.57 eV along b, 4.53 along a and 4.05 along c, with a root mean square of 4.39. On their own k-mesh, these sums have 0.44 states per eV and atom at the Fermi level.", "The resistivity times λ is 15.6 × 10⁻¹⁶ Ω m² along a, 15.8 along b and 25.3 along c, with a harmonic mean of 18.0."]}, "run_times": {"this_property": ["r²SCAN single point with band energies, 3 runs (5 atoms, 432 k-points): from 20 s (bands at 110 k-points) to 33 s (bands at 308 k-points) on 4 vCPUs (Intel Xeon), summing to 81 s.", "BoltzTraP2, band interpolation and Boltzmann transport, 2 runs (5 atoms, 4 bands): 11 s (308 irreducible k-points) and 13 s (110 irreducible k-points) on 4 vCPUs (AMD EPYC).", "Together these used 7.0 vCPU-minutes."]}}